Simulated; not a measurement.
{"formula": "MnO", "space_group": "Fm-3m", "property": "the elastic constants, and the bulk, shear and Young's moduli", "method": {"name": "small strains, starting from the crystal as relaxed in PBE+U (U = 3.9 eV on Mn)", "program": "our DFT code", "run_in": "PBE+U", "as_run": ["Our DFT code strained the relaxed crystal, in PBE+U."], "in_general": "The cell is strained slightly along each independent direction, its atoms are relaxed, and the elastic constants are read from the stresses, in the ground state's own method and magnetic order. The moduli are Hill's means for a dense polycrystal at 0 K. They say how a perfect crystal gives at first, and nothing of when it yields or breaks. Our DFT code, VASP or ABINIT gives the forces and stresses, and our own scripts fit the constants to them. Outside our DFT code they also relax the atoms, and they correct VASP's stress for its cutoff."}, "notes": ["Our DFT code strained the relaxed crystal, in PBE+U."], "values": {"bulk_modulus_in_GPa": 140, "shear_modulus_in_GPa": 60, "Young's_modulus_in_GPa": 158}, "structure": {"cell": {"a": 4.51}, "sites": [["Mn", "4a", 0, 0, 0], ["O", "4b", 0.5, 0.5, 0.5]], "relaxed_in": "PBE+U (U = 3.9 eV on Mn)", "starting_structure": "a measured one from the Crystallography Open Database"}, "notes_on_the_results": {"notes": ["Elastic constants in GPa (atoms relaxed under strains of about 1%, averaged over magnetic domains): C₁₁ = 201, C₁₂ = 109, C₄₄ = 72.5.", "A polycrystal, by Hill's mean: bulk modulus 140 GPa, shear modulus 60.4 GPa, Young's modulus 158 GPa, Poisson's ratio 0.31."]}, "run_times": {"this_calculation": ["Our DFT code, PBE+U relaxation in a fixed cell for the elastic constants, 5 runs (4 atoms, 500 k-points, spin-polarised, 1 step): 3 to 6 s each on 4 vCPUs (Intel Xeon), summing to 24 s."]}}